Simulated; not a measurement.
{"formula": "SrZnSi", "space_group": "P6_3/mmc", "property": "electron–phonon coupling and superconductivity", "method": {"name": "Harmonic phonons and their coupling to the electrons by linear response in r²SCAN, without spin–orbit coupling, and then the isotropic Eliashberg equations, with an assumed μ* of 0.13, the conventional value (arXiv:cond-mat/9604124), which we take at the phonons' root mean square energy", "program": "dft", "known_error": "In our tests on 39 superconductors it gave 0.3 to 5.5 times the measured transition temperature, and typically 1.3 times, on 20 its λ was typically 1.5 times the value inferred from experiment, and a few metals that hardly superconduct, or don't, got transitions of up to 12 K."}, "notes": ["The mesh of phonons stands for a supercell 13 Å wide. The electrons' smearing of 0.4 eV, with which the phonons were calculated, can hide a weak charge-density wave. For the sums over the Fermi surface, the phonons and their coupling were interpolated onto a much denser mesh.", "With an eighth of the points on the mesh for the Fermi surface, λ comes out within 1%. The full mesh's density of states is within 3% of the converged one. The phonons' own mesh wasn't refined. At q = (0.5, 0, 0) and q = (0.5, 0, 0.5) in the reciprocal axes of the cell that is given, where a distortion would double the primitive cell, the phonons are merely interpolated, so an instability there could be missed.", "A transition temperature of zero means that none was found down to 0.1 K."], "caution": "The crystal's structure or ground state is in some doubt; see the notes after the results.", "values": {"electron_phonon_coupling_lambda": 0.17, "lambda_by_the_element_that_moves": {"Sr": 0.04, "Zn": 0.03, "Si": 0.1}, "three_lowest_branches_share_of_lambda_percent": 17, "most_strongly_coupled_share_of_the_zone_that_gives_half_of_lambda_percent": 13, "superconducting_temperature_K": 0.0, "superconducting_temperature_at_other_mu_star_K": {"0.10": 0, "0.16": 0}, "superconducting_temperature_anisotropic_K": 0.0, "sommerfeld_coefficient_with_phonon_enhancement_mJ_per_K2_per_mol_of_formula_units": 1.5, "states_of_both_spins_at_fermi_level_per_eV_per_atom": 0.18, "plasma_energy_eV": 1.7, "root_mean_square_fermi_speed_1e6_m_per_s": 0.39, "coupling_weighted_logarithmic_mean_phonon_energy_meV": 17, "coupling_weighted_root_mean_square_phonon_energy_meV": 21, "lambda_times_mean_square_phonon_energy_meV2": 76, "phonon_energy_below_which_half_of_lambda_lies_meV": 20, "highest_phonon_energy_meV": 40}, "structure": {"cell": {"a": 4.274, "c": 9.037}, "sites": [["Sr", "2a", 0, 0, 0], ["Zn", "2c", "1/3", "2/3", 0.25], ["Si", "2d", "1/3", "2/3", 0.75]], "relaxed_in": "r²SCAN", "starting_structure": "a calculated one from the Materials Project"}, "ground_state": {"method": "r²SCAN", "program": "dft", "energy_above_hull_meV_per_atom": 0, "magnetic_order": "none"}, "notes_on_the_results": {"notes": ["The remaining notes are on the crystal's structure and ground state.", "Learned potentials relaxed some other structures of this formula and put them higher, and DFT didn't calculate them, so one may still be lower."]}, "run_times": {"this_property": ["r²SCAN single point, 2 runs (6 atoms): 4 s (81 k-points) and 7 s (864 k-points) on 4 vCPUs (AMD EPYC).", "r²SCAN relaxation (6 atoms, 324 k-points, 2 steps): 7 s on 4 vCPUs (AMD EPYC).", "r²SCAN DFPT electron–phonon coupling with its ground state, Boltzmann resistivity and Eliashberg equations (6 atoms, 486 k-points, 18-point q-mesh, 9,216-point fine k- and q-mesh): 24 min on 60 vCPUs (Intel Xeon).", "Together these used 24 vCPU-hours."]}}